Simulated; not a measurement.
{"formula": "(NH4)2VO(P2O7)", "space_group": "P4bm", "property": "electric field gradients and quadrupole couplings", "method": {"name": "r²SCAN+U+rVV10 (U = 1 eV on V)", "program": "dft", "known_error": "In our tests on 74 crystals, none a known magnet or with a U, 83 quadrupole couplings lay typically 10% from the measured ones, but small ones can be far off, and in four salts with nearly degenerate d orbitals Fe's Mössbauer splittings were mostly 1.6 to 3 times too large."}, "notes": ["The gradients are for atoms at rest. Vzz is the tensor's principal value of largest size. A coupling is the size of eQVzz/h, for the isotope's tabulated quadrupole moment Q (Stone, IAEA, INDC(NDS)-0833, 2021). A site's number counts its element's sites in the structure's order.", "The gradients are those of the magnetic state, whose order, uneven filling of the orbitals or slight distortion can give a site a gradient or an asymmetry that the structure's symmetry forbids. Where it makes a site's atoms differ, the largest is given. An NQR line leaves out the hyperfine field of that order, which would split it.", "Our tests had no ²H, and no ¹⁴N in a molecule. Where water or a CH₃, NH₃ or NH₄ group turns, a measured coupling is an average, and can be far smaller.", "The remaining notes are on the crystal's structure and ground state.", "r²SCAN+U+rVV10 can choose the wrong magnetic order, or give one to a crystal that really has none.", "A U can give moments to a compound with one d electron that really has none, as it does the metal SrVO₃, and VO₂, whose ions really pair."], "caution": "The crystal's structure or ground state is in some doubt; see the notes after the results.", "values": {"sites": {"N": {"Vzz_1e21_V_per_m2": -0.93, "asymmetry": 0.64, "isotope": "14N", "quadrupole_coupling_size_MHz": 0.461, "highest_NQR_line_MHz": 0.419}, "H1": {"Vzz_1e21_V_per_m2": 3.37, "asymmetry": 0.01, "isotope": "2H", "quadrupole_coupling_size_MHz": 0.233, "highest_NQR_line_MHz": 0.175}, "H2": {"Vzz_1e21_V_per_m2": 2.39, "asymmetry": 0.04, "isotope": "2H", "quadrupole_coupling_size_MHz": 0.165, "highest_NQR_line_MHz": 0.125}, "H3": {"Vzz_1e21_V_per_m2": 2.96, "asymmetry": 0.03, "isotope": "2H", "quadrupole_coupling_size_MHz": 0.204, "highest_NQR_line_MHz": 0.155}, "V": {"Vzz_1e21_V_per_m2": 8.89, "asymmetry": 0.0, "Vzz_axis": "along c (towards a neighbouring O)", "isotope": "51V", "quadrupole_coupling_size_MHz": 11.2, "highest_NQR_line_MHz": 2.4}, "P": {"Vzz_1e21_V_per_m2": 5.47, "asymmetry": 0.3}, "O1": {"Vzz_1e21_V_per_m2": -1.37, "asymmetry": 0.0, "isotope": "17O", "quadrupole_coupling_size_MHz": 0.848, "highest_NQR_line_MHz": 0.254}, "O2": {"Vzz_1e21_V_per_m2": 13.8, "asymmetry": 0.29, "isotope": "17O", "quadrupole_coupling_size_MHz": 8.56, "highest_NQR_line_MHz": 2.53}, "O3": {"Vzz_1e21_V_per_m2": 8.15, "asymmetry": 0.09, "isotope": "17O", "quadrupole_coupling_size_MHz": 5.04, "highest_NQR_line_MHz": 1.51}, "O4": {"Vzz_1e21_V_per_m2": 9.73, "asymmetry": 0.36, "isotope": "17O", "quadrupole_coupling_size_MHz": 6.02, "highest_NQR_line_MHz": 1.76}}}, "structure": {"cell": {"a": 8.354, "c": 5.569}, "sites": [["N", "4c", 0.1687, 0.6687, 0], ["H", "4c", 0.1841, 0.6841, 0.1796], ["H", "4c", 0.2457, 0.7457, -0.0909], ["H", "8d", 0.0524, 0.6911, 0.9506], ["V", "2a", 0, 0, 0.4861], ["P", "4c", 0.3714, 0.8714, 0.4971], ["O", "2a", 0, 0, 0.7709], ["O", "2b", 0.5, 0, 0.3991], ["O", "4c", 0.3715, 0.8715, 0.7668], ["O", "8d", 0.076, 0.214, 0.3834]], "relaxed_in": "r²SCAN+U+rVV10 (U = 1 eV on V)", "starting_structure": "a calculated one from the Materials Project"}, "ground_state": {"method": "r²SCAN+U+rVV10", "program": "dft", "energy_above_hull_meV_per_atom": 14, "magnetic_order": "antiferromagnetic"}, "notes_on_the_results": {"notes": ["By Löwdin's projections, V's d orbitals hold 3.22 electrons, and dxy + dx²−y² − (dxz + dyz)/2 − dz² is +0.29, with z along the axis of Vzz. These counts move charge from anions to cations, so they compare only between sites with like neighbours, and to about 0.03 electron. A positive imbalance makes Vzz more positive, but uneven p orbitals, which aren't counted, often outweigh it.", "The remaining notes are on the crystal's structure and ground state.", "The electrons with a U may settle in several states, and this is the lowest that a search found in this cell."]}, "run_times": {"this_property": ["r²SCAN+U+rVV10 single point with electric field gradients (42 atoms, 175 k-points, spin-polarised): 63 s on 16 vCPUs (AMD EPYC).", "r²SCAN+U+rVV10 single point (42 atoms, 175 k-points, spin-polarised): 84 s on 16 vCPUs (AMD EPYC).", "Together these used 39 vCPU-minutes."]}}